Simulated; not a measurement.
{"formula": "Nb3Te0.5Rh0.5", "space_group": "Pm-3n", "property": "random alloy", "of": {"alloy": "Nb3Te1-xRhx", "x": 0.5}, "method": {"name": "r²SCAN on a special quasirandom cell of 64 atoms, at 0 K and without the entropy of mixing", "program": "The DFT code, and icet 4.0 for the arrangement", "known_error": "We have no test on such alloys, and in our tests on eight alloys of two metals, the mixing energy missed the measured or fitted one by 17 meV per atom on average, and by 48 in Cu–Au."}, "notes": ["Neither end member was found to have moments, and the cell was calculated without spin.", "The distances are means over each shared site's 12 nearest atoms.", "The formation energy is relative to bcc Nb, fcc Rh and trigonal Te."], "values": {"mixing_energy_meV_per_atom": 33.3, "interaction_parameter_eV_per_shared_site": 0.533, "formation_energy_eV_per_atom": -0.24, "density_g_per_cm3": 9.24, "volume_Å3_per_atom": 17.7, "volume_above_vegards_law_percent": 0.2, "mean_nearest_neighbour_distances_Å": {"Nb–Te": 2.94, "Nb–Rh": 2.89}}, "structure": {"cell": {"a": 5.212}, "sites": [["Nb", "6c", 0.25, 0, 0.5], [{"Te": 0.5, "Rh": 0.5}, "2a", 0, 0, 0]], "relaxed_in": "r²SCAN", "starting_structure": "one between the relaxed Nb3Te and Nb3Rh, both begun in the structure of Nb3Te, which is a measured one from the Crystallography Open Database"}, "ground_state": {"method": "r²SCAN", "program": "dft", "energy_above_hull_meV_per_atom": 54}, "notes_on_the_results": {"notes": ["Among measured and predicted phases the hull is of Nb8Rh (I4/mmm), Nb3Rh (Pm-3n) and Nb5Te4 (I4/m), and lies 21 meV per atom below the end members in this structure, from which the mixing energy is taken.", "The mixing energy takes the end members on the cell's own k-points, and would be 33.3 meV per atom with them on their usual meshes. In our tests on small cells of metals, the k-points left errors of up to 4 meV per atom in the mixing energy.", "The structure is the supercell's average, in Nb3Te's symmetry, and the atoms lie up to 0.09 Å from its sites. A learned potential took the relaxation's first steps, and DFT finished it."]}, "run_times": {"this_property": ["The learned potential PET-MAD, first guess at the structure, which DFT may not use, 2 runs (8 atoms): 11 to 12 s each on 4 vCPUs (Intel Xeon).", "r²SCAN single point, 5 runs (8 atoms): from 5 s (686 k-points) to 8 s (256 k-points, spin-polarised, light settings) on 4 vCPUs (AMD EPYC), summing to 32 s.", "r²SCAN relaxation (8 atoms, 256 k-points, 4 steps): 5 s on 4 vCPUs (AMD EPYC).", "r²SCAN single point with band energies (8 atoms, 500 k-points, bands at 78 k-points): 9 s on 4 vCPUs (AMD EPYC).", "r²SCAN single point with density of states (8 atoms, 128 k-points, 1,024-point k-mesh for the density of states): 9 s on 4 vCPUs (AMD EPYC).", "r²SCAN+SOC single point with density of states (8 atoms, 128 k-points, 1,024-point k-mesh for the density of states): 8 s on 16 vCPUs (AMD EPYC).", "r²SCAN single point, 11 runs: from 4 s (8 atoms, 256 k-points, light settings) to 73 s (8 atoms, 800 k-points) on 4 vCPUs (Intel Xeon), summing to 4.4 min.", "r²SCAN single point (64 atoms, 100 k-points): 4.3 min on 16 vCPUs (Intel Xeon).", "r²SCAN relaxation (8 atoms, 250 k-points, 4 steps): 10 s on 4 vCPUs (Intel Xeon).", "r²SCAN relaxation (64 atoms, 45 k-points, 5 steps): 4.9 min on 16 vCPUs (Intel Xeon).", "r²SCAN single point with band energies (8 atoms, 500 k-points, bands at 78 k-points): 16 s on 4 vCPUs (Intel Xeon).", "The learned potential PET-MAD, relaxations of the shaken end members, with the choice of their supercell (64 atoms): 51 s on 4 vCPUs (AMD EPYC).", "icet and the learned potential PET-MAD, search for a special quasirandom structure, and its relaxation to start DFT from (64 atoms): 33 s on 4 vCPUs (AMD EPYC).", "Together these used 3.0 vCPU-hours.", "Of these, the runs added for a random alloy's supercell (methods run: a learned potential, r²SCAN) used 3.0 vCPU-hours.", "A calculation may also rest on runs that weren't added for it.", "Its runs, timed or not, include those on its pure end members."]}}